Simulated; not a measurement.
{"formula": "FePd5Au6", "space_group": "Immm", "property": "Bader charges", "method": {"name": "r²SCAN, with Bader's analysis of the density", "program": "our DFT code", "known_error": "In our tests on over 100 crystals, our DFT code's and VASP's mean charges of an element differed by 0.01 e in the median, and by about 0.3 e at most, in perchlorates, where our DFT code's match a calculation with all the electrons."}, "notes": ["Sites are numbered by element in the order of the structure's list, and are given only where an element's atoms differ by 0.05 e or more.", "A Bader charge is not an oxidation state: in a salt it's usually smaller, and in an alloy it also counts how the atoms share the space.", "Our own script averages the atoms' charges, and gives any maximum of the density on a bond between two like atoms of a non-metal or metalloid to those atoms.", "Electrons between the atoms, as in an electride, count as an atom's unless the density has a maximum there.", "The values leave out spin–orbit coupling.", "The remaining notes are on the crystal's structure and ground state.", "r²SCAN puts the magnetic metals Cr, Fe and Co too low in energy beside many of their compounds, so one that has been made can seem unstable, most of all where that element is among its competing phases.", "r²SCAN can give a metal moments that are too large, or that the real one lacks, and can choose the wrong order."], "values": {"mean_charges_e": {"Fe": 0.96, "Pd": 0.01, "Au": -0.16}, "charges_of_unlike_sites_e": {"Pd1": 0.04, "Pd2": 0.05, "Pd3": -0.06}, "mean_basin_volumes_Å3": {"Fe": 10.9, "Pd": 15.3, "Au": 17.5}}, "structure": {"cell": {"a": 3.984, "b": 8.056, "c": 11.978}, "sites": [["Fe", "2a", 0, 0, 0], ["Pd", "2d", 0.5, 0, 0.5], ["Pd", "4i", 0, 0, 0.33], ["Pd", "4j", 0.5, 0, 0.1557], ["Au", "4h", 0, 0.246, 0.5], ["Au", "8l", 0, 0.2505, 0.1663]], "relaxed_in": "r²SCAN", "starting_structure": "a calculated one from the Alexandria database"}, "ground_state": {"method": "r²SCAN", "program": "our DFT code", "energy_above_hull_meV_per_atom": 36, "magnetic_order": "ferromagnetic"}, "run_times": {"this_property": ["Our DFT code, r²SCAN single point with Bader charges (12 atoms, 640 k-points, spin-polarised): 83 s on 16 vCPUs (Intel Xeon)."]}}